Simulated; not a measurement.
{"material": "amorphous SiO₂/largely crystalline HfO₂ with an oxide layer of 75% Mo and 25% Dy", "family": "dipole layers between amorphous silica and largely crystalline hafnia", "design": {"dopant": "Mo", "codopant": "Dy", "share": 25}, "added_cations_1e14_per_cm2": {"Dy": 1.81, "Mo": 5.44}, "method": "Learned potentials made this structure. NEP89 quenched the two films, and PET-MAD relaxed them, and then, with every mass set to 25 u, melted the middle of the stack at 5000 K, held it at 3200 K for 4.5 ps, cooled it to 1400 K in 9 ps and then to 100 K, and relaxed it. r²SCAN in our DFT code at 500 eV (PAW, Γ point, dipole correction) then relaxed it for up to 12 steps, towards 0.12 eV/Å. Atoms tagged 0 stayed where the potentials put them, and those tagged 2 moved as one body. The undoped stacks' and crystalline oxides' values were calculated beforehand in our DFT code, with the same PAW files. A threshold shift is the vacuum step of a blank, which is the same stack with a layer of HfO₂, less this stack's. The learned potential is poor for open 4f shells, so it melted Y in place of Dy, and only the DFT relaxation tells the two apart. There Dy is trivalent, with its 4f electrons held in the core, so their levels are left out of the gap.", "check_against_measurements": "This method missed its check: for six elements, differences between mean shifts were 0.32 V off, where 0.25 was allowed and predicting no change gives 0.44. That supports a large change's direction, and not its size. The other quantities are unchecked. Measured with Dy alone, in other stacks: about −0.25 V from a 1 nm cap, of which an unknown share reached the interface (Van Elshocht et al., Journal of Vacuum Science and Technology B 27, 209, 2009). No measured shift was compared for Mo.", "limits": "There is no silicon channel, gate metal or fixed charge, and the layer was put at the interface by hand. The potentials have no explicit long-range electrostatics. PET-MAD's energies favour large dipoles more than r²SCAN's do, so it probably exaggerates differences between layers. The slab's free faces can set its gap. The melt's height is fixed by an assumed volume for each oxide, which the added thickness mostly repeats.", "note": "This is one small glass. Its step scatters from glass to glass by 0.6 to 1.2 V, depending on the layer, so only the mean of many is a prediction. A state's shares are as our DFT code divides it among the atoms, and another division would give other shares.", "caution": "Some of these results are doubtful; see the notes after them.", "zero_of_the_shifts": "The blank only adds HfO₂ to HfO₂, which should shift nothing, yet its vacuum step lies 0.26 ± 0.05 V from that of the stack with no layer, for an unknown cause. So the zero of these shifts is unsure by about that much, and those from the blank were mostly more negative than the measured ones. This layer's mean shift is negative from the blank and positive from the stack with no layer, so the calculation doesn't show which way it moves a threshold.", "threshold_shift_of_all_cells_V": {"mean": -0.153, "standard_error": 0.077, "cells": 123, "mean_from_the_stack_with_no_layer": 0.105}, "r2SCAN": {"vacuum_step_hafnia_less_silica_eV": -1.259, "slab_gap_eV": 2.303, "highest_filled_state_shares": {"Si": 0.0, "O": 0.95, "Hf": 0.05, "Dy": 0.0, "Mo": 0.0}, "lowest_empty_state_shares": {"Si": 0.01, "O": 0.4, "Hf": 0.02, "Dy": 0.0, "Mo": 0.56}, "threshold_shift_V": -0.434, "largest_force_left_eV_per_angstrom": 0.219, "dopants": {"Dy": {"effective_coordination_number": 4.46, "oxygen_bond_angstrom": 2.192, "share_of_its_oxygens_on_Si": 0.3, "share_of_its_oxygens_on_Hf": 0.5}, "Mo": {"effective_coordination_number": 4.05, "oxygen_bond_angstrom": 1.791, "share_of_its_oxygens_on_Si": 0.24, "share_of_its_oxygens_on_Hf": 0.44}}, "Si_O_Si_bridges": 42, "oxygens_on_one_Si": 12, "O_O_bonds": 0}, "structure_from_the_learned_potentials": {"cell_angstrom": [10.5, 10.5, 31.0], "elements": "Si O O O O O Si O O O O O Si Si O Si O O O Si O O O Si O Si Si Si O O Si Si O Si Si Si O O O Si Si O Si O O Si O O O O O Si O Si O O O O Si O Si O Si O O O O O O O O O O O O O O O Hf Hf O O O O O Hf Hf Hf Hf O O O O O O O Hf O Hf Hf O Hf O Hf Hf O O O O O Hf O O O O O O Hf O O O Hf O O Hf Hf O Hf O O Hf O Hf Hf O Hf O O O O O O Hf Hf Dy O O O O O O Mo O O Mo O Mo Mo Mo O O O O O O O O Mo O O O Dy O", "tags": "11011111001111111000010010000111011000100000100000101010101000101110011111122212122121211121221121222221222111211212211212111112221221221112221111111111111111111111111111111", "positions_angstrom": [[8.575, 3.015, 14.511], [0.728, 7.665, 13.161], [5.498, 1.942, 8.034], [6.011, 7.13, 11.444], [7.294, 4.076, 14.587], [3.614, 7.208, 10.446], [2.367, 6.499, 9.718], [0.69, 5.092, 13.15], [8.62, 5.064, 6.934], [3.021, 6.167, 8.241], [9.088, 9.198, 14.066], [7.905, 5.657, 12.236], [4.927, 8.11, 10.737], [7.382, 4.324, 12.93], [3.274, 4.661, 12.602], [8.913, 6.687, 16.445], [8.618, 3.225, 12.86], [2.45, 4.68, 6.032], [6.457, 4.384, 8.263], [3.416, 8.642, 6.495], [3.221, 0.674, 7.674], [7.928, 5.967, 9.61], [1.993, 8.897, 7.291], [6.089, 3.212, 7.212], [4.886, 7.485, 16.553], [8.752, 9.887, 7.556], [2.376, 6.126, 6.726], [6.188, 8.374, 8.046], [5.011, 3.895, 6.208], [3.893, 1.393, 10.121], [1.751, 4.489, 12.089], [3.417, 0.366, 11.301], [9.232, 0.253, 6.257], [7.603, 6.743, 11.047], [0.444, 6.416, 14.093], [0.744, 7.982, 7.818], [3.233, 3.182, 8.027], [9.786, 8.64, 7.729], [1.114, 7.541, 9.376], [7.53, 5.58, 8.05], [8.826, 3.444, 6.836], [0.48, 1.343, 7.874], [0.002, 1.269, 6.315], [3.533, 9.895, 5.465], [1.773, 5.279, 10.631], [3.462, 3.5, 6.428], [7.404, 2.807, 6.364], [4.726, 8.61, 7.429], [8.807, 0.345, 8.876], [3.287, 2.171, 5.521], [3.179, 0.212, 19.966], [3.953, 1.818, 8.576], [1.776, 0.292, 11.226], [2.821, 0.724, 6.068], [1.465, 2.883, 12.043], [9.991, 2.781, 5.908], [5.833, 4.027, 12.489], [9.069, 2.975, 8.378], [4.558, 4.306, 13.47], [6.768, 6.92, 7.628], [9.789, 1.638, 8.935], [0.836, 6.633, 6.888], [0.676, 1.512, 11.677], [7.237, 9.408, 7.382], [4.233, 9.47, 11.336], [10.363, 1.943, 10.357], [9.531, 6.351, 14.924], [3.229, 7.18, 5.814], [1.272, 0.677, 5.554], [8.547, 8.014, 11.153], [7.227, 6.476, 15.629], [5.913, 8.688, 9.578], [5.433, 4.205, 16.788], [8.893, 5.459, 21.891], [8.952, 1.883, 21.868], [10.216, 5.452, 25.486], [2.159, 5.458, 25.525], [7.727, 3.71, 23.717], [2.623, 8.736, 19.876], [1.011, 0.203, 25.106], [3.711, 1.035, 12.737], [10.253, 3.702, 23.528], [2.16, 8.952, 25.525], [3.742, 5.179, 19.33], [4.96, 5.464, 25.467], [1.511, 1.306, 19.217], [3.591, 8.957, 23.991], [9.839, 3.654, 21.344], [9.442, 3.414, 17.591], [8.079, 7.88, 17.376], [4.962, 1.964, 25.469], [9.04, 8.909, 21.91], [10.253, 7.204, 23.529], [5.002, 7.209, 23.508], [9.667, 3.42, 15.605], [5.888, 0.465, 19.535], [8.844, 5.46, 24.013], [8.66, 5.364, 17.431], [8.843, 1.96, 24.013], [1.011, 7.205, 25.107], [7.729, 7.212, 23.717], [6.252, 0.212, 25.1], [4.961, 8.961, 25.465], [10.24, 7.074, 21.459], [1.012, 3.704, 25.108], [2.473, 0.204, 23.707], [5.001, 3.707, 23.512], [8.556, 10.162, 19.458], [4.256, 3.1, 14.517], [6.435, 5.378, 20.953], [6.253, 3.711, 25.1], [6.413, 1.714, 21.632], [2.199, 7.347, 18.278], [7.401, 5.462, 25.53], [3.876, 2.262, 21.766], [2.475, 3.707, 23.71], [10.216, 8.96, 25.485], [9.687, 8.914, 18.383], [2.86, 2.813, 18.661], [2.163, 1.953, 25.525], [9.384, 10.097, 16.758], [6.253, 7.212, 25.097], [4.005, 5.32, 21.921], [9.46, 7.144, 19.608], [5.466, 7.494, 21.343], [6.123, 8.135, 18.187], [0.769, 5.2, 21.191], [3.592, 1.957, 23.993], [7.404, 1.963, 25.535], [7.725, 0.213, 23.719], [5.672, 3.587, 21.57], [7.401, 8.963, 25.531], [3.591, 5.459, 23.993], [4.777, 0.358, 21.34], [2.472, 7.207, 23.706], [8.843, 8.963, 24.011], [3.842, 8.925, 21.79], [5.447, 3.281, 19.47], [6.305, 9.408, 21.624], [5.0, 0.21, 23.512], [10.221, 1.954, 25.481], [10.251, 0.2, 23.526], [8.003, 0.055, 21.3], [7.845, 5.826, 19.434], [2.527, 4.099, 20.956], [10.387, 7.315, 17.059], [4.884, 5.598, 14.443], [8.848, 3.97, 19.608], [4.925, 1.827, 17.233], [6.393, 9.959, 17.137], [7.736, 2.152, 17.675], [4.257, 1.218, 14.496], [0.711, 0.426, 14.951], [3.236, 0.46, 15.607], [9.566, 0.081, 15.042], [8.3, 1.44, 14.79], [4.246, 3.92, 18.252], [1.637, 6.114, 17.121], [5.64, 5.943, 16.09], [3.17, 5.135, 16.913], [4.539, 8.007, 19.539], [5.778, 0.503, 14.614], [0.695, 4.811, 17.828], [1.418, 7.961, 21.117], [0.945, 2.464, 20.712], [1.593, 6.366, 15.298], [6.249, 6.1, 18.086], [6.321, 1.054, 17.902], [10.173, 0.71, 12.608], [0.207, 1.977, 17.972], [0.975, 9.793, 18.974], [10.116, 9.045, 12.084], [6.98, 7.654, 19.959]]}, "structure_after_r2SCAN": {"cell_angstrom": [10.5, 10.5, 31.0], "elements": "Si O O O O O Si O O O O O Si Si O Si O O O Si O O O Si O Si Si Si O O Si Si O Si Si Si O O O Si Si O Si O O Si O O O O O Si O Si O O O O Si O Si O Si O O O O O O O O O O O O O O O Hf Hf O O O O O Hf Hf Hf Hf O O O O O O O Hf O Hf Hf O Hf O Hf Hf O O O O O Hf O O O O O O Hf O O O Hf O O Hf Hf O Hf O O Hf O Hf Hf O Hf O O O O O O Hf Hf Dy O O O O O O Mo O O Mo O Mo Mo Mo O O O O O O O O Mo O O O Dy O", "tags": "11011111001111111000010010000111011000100000100000101010101000101110011111122212122121211121221121222221222111211212211212111112221221221112221111111111111111111111111111111", "positions_angstrom": [[9.207, 3.158, 14.355], [1.274, 7.625, 12.637], [5.498, 1.942, 8.034], [6.169, 7.156, 11.432], [7.876, 4.132, 14.466], [3.726, 7.284, 10.403], [2.46, 6.557, 9.72], [1.395, 5.095, 13.204], [8.62, 5.064, 6.934], [3.021, 6.167, 8.241], [9.973, 9.225, 14.055], [8.207, 5.766, 12.183], [5.054, 8.136, 10.761], [7.871, 4.346, 12.814], [3.811, 4.51, 12.316], [9.822, 7.023, 16.183], [9.194, 3.358, 12.694], [2.45, 4.68, 6.032], [6.457, 4.384, 8.263], [3.416, 8.642, 6.495], [3.221, 0.674, 7.674], [7.998, 5.994, 9.581], [1.993, 8.897, 7.291], [6.089, 3.212, 7.212], [5.711, 7.86, 16.157], [8.752, 9.887, 7.556], [2.376, 6.126, 6.726], [6.188, 8.374, 8.046], [5.011, 3.895, 6.208], [3.988, 1.398, 10.125], [2.22, 4.44, 11.993], [3.594, 0.39, 11.354], [9.232, 0.253, 6.257], [7.768, 6.811, 11.01], [1.188, 6.578, 13.821], [0.744, 7.982, 7.818], [3.233, 3.182, 8.027], [9.786, 8.64, 7.729], [1.16, 7.564, 9.388], [7.53, 5.58, 8.05], [8.826, 3.444, 6.836], [0.48, 1.343, 7.874], [0.002, 1.269, 6.315], [3.533, 9.895, 5.465], [2.005, 5.272, 10.599], [3.462, 3.5, 6.428], [7.404, 2.807, 6.364], [4.726, 8.61, 7.429], [8.807, 0.345, 8.876], [3.287, 2.171, 5.521], [4.102, 0.608, 19.724], [3.953, 1.818, 8.576], [1.95, 0.286, 11.226], [2.821, 0.724, 6.068], [1.737, 2.883, 11.899], [9.991, 2.781, 5.908], [6.361, 3.902, 12.375], [9.069, 2.975, 8.378], [5.075, 4.328, 13.293], [6.768, 6.92, 7.628], [9.789, 1.638, 8.935], [0.836, 6.633, 6.888], [0.88, 1.546, 11.6], [7.237, 9.408, 7.382], [4.401, 9.491, 11.405], [10.469, 1.9, 10.325], [10.303, 6.59, 14.68], [3.229, 7.18, 5.814], [1.272, 0.677, 5.554], [8.703, 8.1, 11.085], [7.909, 6.666, 15.258], [5.986, 8.726, 9.575], [6.224, 4.484, 16.493], [9.954, 5.862, 21.629], [10.015, 2.3, 21.568], [11.338, 5.866, 25.186], [3.281, 5.872, 25.225], [8.849, 4.123, 23.417], [3.562, 9.139, 19.561], [2.133, 0.616, 24.806], [3.908, 1.077, 12.778], [11.375, 4.115, 23.228], [3.282, 9.365, 25.225], [4.416, 5.56, 19.048], [6.082, 5.878, 25.167], [2.487, 1.698, 18.891], [4.713, 9.37, 23.69], [10.862, 4.081, 21.011], [10.362, 3.741, 17.304], [8.934, 8.137, 17.072], [6.084, 2.377, 25.168], [10.101, 9.317, 21.598], [11.375, 7.617, 23.229], [6.124, 7.622, 23.208], [10.385, 3.639, 15.316], [6.698, 0.85, 19.118], [9.966, 5.873, 23.713], [9.534, 5.687, 17.104], [9.965, 2.373, 23.712], [2.133, 7.618, 24.807], [8.851, 7.625, 23.417], [7.374, 0.626, 24.8], [6.082, 9.375, 25.164], [11.24, 7.468, 21.157], [2.134, 4.117, 24.807], [3.595, 0.618, 23.407], [6.122, 4.121, 23.212], [9.471, 10.568, 19.154], [4.724, 3.2, 14.414], [7.515, 5.732, 20.607], [7.375, 4.124, 24.8], [7.462, 2.095, 21.219], [3.057, 7.821, 17.935], [8.522, 5.875, 25.23], [4.936, 2.647, 21.504], [3.597, 4.121, 23.41], [11.338, 9.374, 25.184], [10.614, 9.301, 18.118], [3.862, 3.082, 18.141], [3.284, 2.367, 25.225], [10.363, 10.441, 16.496], [7.375, 7.625, 24.797], [5.118, 5.757, 21.602], [10.405, 7.532, 19.313], [6.448, 7.905, 21.004], [6.927, 8.44, 17.775], [1.799, 5.603, 20.9], [4.714, 2.37, 23.693], [8.525, 2.377, 25.235], [8.847, 0.627, 23.418], [6.734, 3.978, 21.241], [8.522, 9.376, 25.231], [4.713, 5.872, 23.692], [5.788, 0.75, 21.01], [3.594, 7.62, 23.406], [9.965, 9.376, 23.711], [4.892, 9.326, 21.491], [6.286, 3.74, 19.202], [7.341, 9.818, 21.258], [6.122, 0.623, 23.212], [11.342, 2.367, 25.181], [11.373, 0.614, 23.226], [9.044, 0.47, 21.022], [8.766, 6.244, 19.032], [3.557, 4.482, 20.814], [11.266, 7.699, 16.736], [5.489, 5.694, 14.123], [9.843, 4.4, 19.301], [6.0, 2.039, 16.706], [7.43, 10.218, 16.775], [8.693, 2.521, 17.46], [4.765, 1.312, 14.421], [1.5, 0.789, 14.545], [4.012, 0.514, 15.715], [10.386, 0.314, 14.735], [8.985, 1.583, 14.702], [5.108, 4.364, 17.979], [2.545, 6.566, 16.772], [6.323, 6.229, 15.723], [4.148, 5.696, 16.58], [5.446, 8.381, 19.211], [6.291, 0.648, 14.196], [1.627, 5.226, 17.414], [2.447, 8.312, 20.83], [1.976, 2.897, 20.362], [2.402, 6.8, 14.933], [7.017, 6.4, 17.744], [7.321, 1.329, 17.519], [10.379, 0.749, 12.558], [1.172, 2.357, 17.65], [1.877, 10.187, 18.719], [10.411, 9.03, 11.9], [7.877, 8.033, 19.547]]}, "notes_on_the_results": {"known_limit": "Where our DFT code holds a lanthanide's 4f shell in the core, it uses pslibrary's PAW files with an added f projector. That projector was set by agreement with VASP, so a repeat in VASP isn't wholly independent. "}, "run_times": ["melt and quench of 2 cells with the learned potential PET-MAD, 64 runs (173 atoms): 3,286 to 8,444 s each on 4 vCPUs (AMD EPYC, Intel Xeon).", "r²SCAN relaxation in our DFT code, 126 runs (173 atoms): 131 to 970 s each on 16 vCPUs (AMD EPYC, Intel Xeon).", "HSE06 single point in our DFT code, 4 runs (173 atoms): 811 to 1,374 s each on 16 vCPUs (AMD EPYC, Intel Xeon)."]}